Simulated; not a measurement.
{"formula": "Fe2CoAl", "space_group": "Pmmm", "property": "electric field gradients and quadrupole couplings", "method": {"name": "r²SCAN", "program": "dft", "known_error": "In our tests on 74 crystals, none a known magnet or with a U, 83 quadrupole couplings lay typically 10% from the measured ones, but small ones can be far off, and in four salts with nearly degenerate d orbitals Fe's Mössbauer splittings were mostly 1.6 to 3 times too large."}, "notes": ["The gradients are for atoms at rest. Vzz is the tensor's principal value of largest size. A coupling is the size of eQVzz/h, for the isotope's tabulated quadrupole moment Q (Stone, IAEA, INDC(NDS)-0833, 2021). A site's number counts its element's sites in the structure's order.", "The gradients are those of the magnetic state, whose order, uneven filling of the orbitals or slight distortion can give a site a gradient or an asymmetry that the structure's symmetry forbids. Where it makes a site's atoms differ, the largest is given. An NQR line leaves out the hyperfine field of that order, which would split it.", "The remaining notes are on the crystal's structure and ground state.", "r²SCAN puts the magnetic metals Cr, Fe and Co too low in energy beside many of their compounds, so one that has been made can seem unstable, most of all where that element is among its competing phases.", "r²SCAN can give a metal moments that are too large, or that the real one lacks, and can choose the wrong order."], "caution": "Some of these results are doubtful; see the notes after them.", "structure": {"cell": {"a": 2.944, "b": 3.955, "c": 4.052}, "sites": [["Fe", "1a", 0, 0, 0], ["Fe", "1f", 0.5, 0.5, 0], ["Co", "1d", 0.5, 0, 0.5], ["Al", "1g", 0, 0.5, 0.5]], "relaxed_in": "r²SCAN", "starting_structure": "a calculated one from the Alexandria database"}, "values": {"sites": {"Fe1": {"Vzz_1e21_V_per_m2": 3.77, "asymmetry": 0.32}, "Fe2": {"Vzz_1e21_V_per_m2": -4.66, "asymmetry": 0.83}, "Co": {"Vzz_1e21_V_per_m2": -2.61, "asymmetry": 0.81, "isotope": "59Co", "quadrupole_coupling_size_MHz": 26.5, "highest_NQR_line_MHz": 5.29}, "Al": {"Vzz_1e21_V_per_m2": 0.8, "asymmetry": 0.1, "Vzz_axis": "along a", "isotope": "27Al", "quadrupole_coupling_size_MHz": 2.82, "highest_NQR_line_MHz": 0.844}}}, "ground_state": {"method": "r²SCAN", "program": "dft", "energy_above_hull_meV_per_atom": 80, "magnetic_order": "ferromagnetic"}, "notes_on_the_results": {"notes": ["By Löwdin's projections, Al's p orbital along the axis of Vzz holds 0.80 electrons, and the two across it 0.96 each on average. These counts move charge from anions to cations, so they compare only between sites with like neighbours, and to about 0.03 electron. In our tests an imbalance of under 0.2 electron followed the gradient poorly.", "At Fe1, Fe2 and Co, a coarser mesh of k-points may change the gradient by up to a quarter, or by 0.04 × 10²¹ V/m² where it is small.", "Where the asymmetry is near 1, Vzz's sign and axis say little.", "The remaining notes are on the crystal's structure and ground state.", "Another structure of this formula, one from OQMD in space group F-43m, lies 11 meV per atom below the crystal."]}, "run_times": {"this_property": ["r²SCAN single point with electric field gradients, 2 runs (4 atoms, spin-polarised): 58 s (7,840 k-points) and 3.2 min (20,520 k-points) on 16 vCPUs (AMD EPYC).", "r²SCAN single point (4 atoms, 4,224 k-points, spin-polarised): 34 s on 16 vCPUs (AMD EPYC).", "Together these used 75 vCPU-minutes."]}}